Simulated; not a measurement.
{"formula": "Y2Pd2Al3", "space_group": "C2/m", "property": "plasma frequency and Fermi velocity", "method": {"name": "r²SCAN", "program": "The DFT code and BoltzTraP2 26.3.1", "known_error": "In our tests on 28 metals, its plasma frequencies missed the measured ones by 13% in the median and were mostly too high, most of all in the magnets Fe and FeSn, at 1.7 and 2.6 times the measured."}, "notes": ["BoltzTraP2 interpolated the bands from 396 irreducible k-points. The sums over the Fermi surface are at 300 K, without spin–orbit coupling. The plasma frequency is Drude's, unscreened. All electrons are taken to have one mean free path λ, which isn't calculated. Correlations that make electrons heavier are left out."], "values": {"plasma_frequency_eV": 3.78, "rms_fermi_velocity_1e5_m_per_s": 4.36, "resistivity_times_mean_free_path_1e-16_ohm_m2": 17.1, "lowest_plasma_frequency_eV": 2.8, "highest_plasma_frequency_eV": 4.56, "resistivity_times_mean_free_path_along_best_axis_1e-16_ohm_m2": 12.5, "resistivity_times_mean_free_path_along_worst_axis_1e-16_ohm_m2": 28.1}, "structure": {"cell": {"a": 10.185, "b": 4.28, "c": 6.897, "beta": 115.26}, "sites": [["Y", "4i", 0.3538, 0, 0.2212], ["Pd", "4i", 0.3639, 0, 0.7792], ["Al", "2a", 0, 0, 0], ["Al", "4i", 0.1273, 0, 0.4384]], "relaxed_in": "r²SCAN", "starting_structure": "a calculated one from the Alexandria database"}, "ground_state": {"method": "r²SCAN", "program": "dft", "energy_above_hull_meV_per_atom": 40, "magnetic_order": "none"}, "notes_on_the_results": {"notes": ["The plasma frequency is 4.56 eV along b, 3.76 at 3° from a and 2.80 at 3° from the normal to the ab plane, with a root mean square of 3.78. On their own k-mesh, these sums have 0.56 states per eV and atom at the Fermi level.", "The resistivity times λ is 12.5 × 10⁻¹⁶ Ω m² along b, 16.7 at 3° from a and 28.1 at 3° from the normal to the ab plane, with a harmonic mean of 17.1."]}, "run_times": {"this_property": ["r²SCAN single point with band energies, 3 runs (7 atoms, 384 k-points): from 8 s (bands at 144 k-points) to 9 s (bands at 396 k-points) on 16 vCPUs (AMD EPYC), summing to 25 s.", "BoltzTraP2, band interpolation and Boltzmann transport, 2 runs (7 atoms, 5 bands): 4 s (144 irreducible k-points) and 5 s (396 irreducible k-points) on 4 vCPUs (AMD EPYC).", "Together these used 7.3 vCPU-minutes."]}}